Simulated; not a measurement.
{"formula": "LaMg2H7", "space_group": "P4_12_12", "property": "Bader charges", "method": {"name": "r²SCAN, with Bader's analysis of the density", "program": "our DFT code", "known_error": "In our tests on over 100 crystals, our DFT code's and VASP's mean charges of an element differed by 0.01 e in the median, and by about 0.3 e at most, in perchlorates, where our DFT code's match a calculation with all the electrons."}, "notes": ["Sites are numbered by element in the order of the structure's list, and are given only where an element's atoms differ by 0.05 e or more.", "A Bader charge is not an oxidation state: in a salt it's usually smaller, and in an alloy it also counts how the atoms share the space.", "Our own script averages the atoms' charges, and gives any maximum of the density on a bond between two like atoms of a non-metal or metalloid to those atoms.", "The remaining notes are on the crystal's structure and ground state.", "The gap in r²SCAN is typically 20 to 30% too narrow, by our tests."], "values": {"mean_charges_e": {"La": 1.85, "Mg": 1.69, "H": -0.75}, "charges_of_unlike_sites_e": {"H1": -0.88, "H2": -0.71, "H3": -0.74, "H4": -0.73}, "mean_basin_volumes_Å3": {"La": 19.6, "Mg": 5.5, "H": 9.3}}, "structure": {"cell": {"a": 6.334, "c": 9.542}, "sites": [["La", "4a", 0.2285, 0.2285, 0], ["Mg", "8b", 0.023, 0.7375, 0.8993], ["H", "4a", 0.7404, 0.7404, 0], ["H", "8b", 0.0337, 0.9684, 0.3793], ["H", "8b", 0.0635, 0.434, 0.8229], ["H", "8b", 0.1655, 0.699, 0.5059]], "relaxed_in": "r²SCAN", "starting_structure": "a calculated one from the Materials Project"}, "ground_state": {"method": "r²SCAN", "program": "our DFT code", "energy_above_hull_meV_per_atom": 0, "magnetic_order": "none"}, "run_times": {"this_property": ["Our DFT code, r²SCAN single point with Bader charges (40 atoms, 100 k-points): 10 s on 16 vCPUs (AMD EPYC)."]}}